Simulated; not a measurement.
{"formula": "CaTi2O5", "space_group": "Pbam", "property": "point defect", "of": {"defect": "N on O's site", "site": ["O", "4h", 0.1585, 0.0742, 0.5]}, "method": {"name": "HSE06 supercell at one k-point, with the atoms held where r²SCAN left them after a search in PBEsol, and corrected for its size", "program": "VASP 6.6.1, with our DFT code for the band gap and the permittivities, and pydefect 0.10.1 for the correction"}, "notes": ["In such a compound of Ti, HSE06's gap may be too wide as well as too narrow, and the levels' depths err with it.", "The remaining notes are on the crystal's structure and ground state.", "In a wide-gap oxide of Ti, V, Nb, Ta, Mo or W, the gap in r²SCAN is typically 0 to 15% below the measured edge of absorption, by our tests."], "caution": "Some of these results are doubtful; see the notes after them.", "structure": {"cell": {"a": 7.559, "b": 8.531, "c": 5.854}, "sites": [["Ca", "4g", 0.1362, 0.3353, 0], ["Ti", "4e", 0, 0, 0.2407], ["Ti", "4h", 0.1152, 0.6424, 0.5], ["O", "4f", 0, 0.5, 0.2871], ["O", "4g", 0.1566, 0.0564, 0], ["O", "4h", 0.1585, 0.0742, 0.5], ["O", "8i", 0.1046, 0.7946, 0.2606]], "relaxed_in": "r²SCAN", "starting_structure": "a guess, made by putting other elements into another crystal's structure, and relaxing or resizing it with learned potentials"}, "values": {"host_band_gap_eV": 4.29, "stable_charges": [3, 1, -1], "further_charges_may_be_stable": true, "transition_levels": [{"charges": "+3/+1", "above_valence_band_eV": 1.54, "below_conduction_band_eV": 2.76}, {"charges": "+1/-1", "above_valence_band_eV": 2.21, "below_conduction_band_eV": 2.08}]}, "ground_state": {"method": "r²SCAN", "program": "our DFT code", "energy_above_hull_meV_per_atom": 0, "magnetic_order": "none"}, "notes_on_the_results": {"notes": ["Charges from +3 to −1 were calculated, in a supercell of 64 atoms whose images lie 9.6 Å apart. There, at one mean-value k-point, away from Γ, VASP relaxed 20 defect structures with PBEsol, and then, with r²SCAN, the best at each charge that the defect held. A relaxation stops, often at its first step in the second functional, once it is predicted to gain under 4 meV more in the first or 8 meV in the second, and that gain is counted. One that runs out of steps may have up to 50 meV left. The size correction (after Kumagai and Oba) uses a static permittivity of 15 to 44 by axis. Of three sites it is on the one that is lowest at a charge of −1, by 0.15 and 0.52 eV in PBEsol. Its other charges were started only there, and on another site its levels may differ. Of the four sites that O has, only three were calculated.", "VASP then ran HSE06 on five of the defect's structures and on the perfect cell, with the atoms held. Those are the states that were stable in r²SCAN or might become so, and the hybrid hasn't tested any other charge. The valence-band top is the perfect cell's highest level, moved by r²SCAN's step from its k-point to the true top, and the gap of 4.3 eV is HSE06's by our DFT code.", "As the Fermi level rises through the gap, the defect's charge goes from +3 to +1, then −1. (+3/+1) lies 1.54 eV above the valence-band top and 2.76 eV below the conduction-band bottom. It takes more than one electron at once (negative U), and there the charge +2 lies 0.36 eV higher. (+1/−1) lies 2.21 eV above the valence-band top and 2.08 eV below the conduction-band bottom. It takes more than one electron at once (negative U), and there the charge 0 lies 0.35 eV higher.", "Counting from the valence-band top, the study from r²SCAN's energies, in the same gap, has (+3/+1) at 1.40 eV; (+1/−1) at 2.00 eV.", "At a charge of −1, it has 3 Ti at 1.83 to 1.94 Å, where O had 3 Ti at 1.81 to 2.03 Å. At a charge of +1, it has 1 O at 1.45 Å and 3 Ti at 1.94 to 2.12 Å, where O had 3 Ti at 1.81 to 2.03 Å, and lies 0.3 Å off the site, and one O atom has moved 1.1 Å towards the defect's site. At a charge of +3, it has 2 O at 1.43 Å, where O had 3 Ti at 1.81 to 2.03 Å (of which 3 Ti are now 2.15 to 2.32 Å away), and lies 1.1 Å off the site, and 2 O atoms have moved 0.7 Å towards the defect's site.", "No charge more positive than +3 was calculated, though it may reach one, so a level may be missing. Only the nearest neighbours are listed, so longer bonds may be left out."], "on_the_method": {"known_error": "Only two deep acceptors' levels were checked, which were 0.06 and 0.13 eV deeper than measured."}}, "run_times": {"this_property": ["Our DFT code, r²SCAN single point (32 atoms, 24 k-points): 18 s on 4 vCPUs (AMD EPYC).", "Our DFT code, HSE06 single point with band energies (32 atoms, 16 k-points, bands at 4 k-points): 3.1 min on 16 vCPUs (AMD EPYC).", "Our DFT code, r²SCAN single point with band energies (32 atoms, 54 k-points, bands at 4 k-points): 24 s on 4 vCPUs (AMD EPYC).", "Our DFT code, r²SCAN DFPT Γ-point phonons, permittivity and Born charges with their ground state (32 atoms, 24 k-points, further k-points of its own for the field's response): 92 s on 16 vCPUs (AMD EPYC).", "pydefect, finite-size charge corrections, 25 runs: 2 to 3 s each on 4 vCPUs, summing to 58 s.", "Its runs, timed or not, include those on the perfect crystal, and the semilocal search for the defect's structures."]}}